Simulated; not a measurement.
{"formula": "Si", "space_group": "P2_1/m", "property": "spin–orbit splittings at the band edges", "method": {"name": "r²SCAN with spin–orbit coupling", "program": "dft", "known_error": "In our tests on 11 semiconductors with no atom heavier than tellurium, r²SCAN's split-off energies were typically 5% under the measured ones (in Carrier and Wei, arXiv:cond-mat/0403409), while its gaps are usually too narrow, and its spin splittings have had only one test against measurement (Sakano et al., arXiv:1205.3005)."}, "notes": ["The bands, and so the gap, were made self-consistent with spin–orbit coupling, with no atom moved.", "The crystal has an inversion, which with time reversal keeps every level twofold, so no band's spins are split."], "caution": "The crystal's structure or ground state is in some doubt; see the notes after the results.", "structure": {"cell": {"a": 6.138, "b": 3.848, "c": 9.097, "beta": 105.01}, "sites": [["Si", "2e", 0.0427, 0.25, 0.309], ["Si", "2e", 0.0881, 0.25, 0.0604], ["Si", "2e", 0.1937, 0.25, 0.7027], ["Si", "2e", 0.3864, 0.25, 0.5052], ["Si", "2e", 0.3966, 0.25, 0.9642]], "relaxed_in": "r²SCAN", "starting_structure": "a calculated one from the Open Quantum Materials Database"}, "values": {"r²SCAN_gap_without_the_coupling_eV": 0.45, "r²SCAN_gap_with_the_coupling_eV": 0.45, "valence_top_at": "Γ", "conduction_bottom_at": "Γ", "valence_spin_splitting_meV": 0, "valence_spin_splitting_coefficient_α_eV_Å": 0, "conduction_spin_splitting_meV": 0, "conduction_spin_splitting_coefficient_α_eV_Å": 0}, "measured": ["Measured on Si (Fd-3m): band gap 1.12 eV (298 K, undoped).", "Measured on Si (diamond-type): band gap 1.1 eV (indirect).", "Measured on Si (diamond structure, Fd-3m): band gap 1.11 eV."], "ground_state": {"method": "r²SCAN", "program": "dft", "energy_above_hull_meV_per_atom": 94, "magnetic_order": "none"}, "notes_on_the_results": {"notes": ["Without the coupling, neither edge is a threefold level that lies clear of the other bands, so no split-off energy is given.", "The remaining notes are on the crystal's structure and ground state.", "The crystal lies 94 meV per atom above another structure of this formula, a measured one (COD 4104917) in space group Fd-3m.", "In r²SCAN, a gap as narrow as this crystal's is often half the real one, or less."]}, "run_times": {"this_property": ["r²SCAN+SOC single point with band energies (10 atoms, 72 k-points, with a search for the band edges over many further k-points): 9 s on 16 vCPUs (Intel Xeon)."]}}